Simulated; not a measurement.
{"formula": "MgSeO4", "space_group": "Cmcm", "property": "point defect", "of": {"defect": "Zn on Mg's site"}, "method": {"name": "r²SCAN supercell at one k-point, searched from several starting structures in PBEsol, corrected for its size, and set against HSE06's band edges", "program": "VASP 6.6.1, with our DFT code for the band edges and the permittivity, and pydefect 0.10.1 for the correction", "known_error": "This sort of defect wasn't checked systematically, but donors' levels deeper than 0.1 eV were 0.4 eV from measured ones on average, and anion vacancies' 0.6 eV; formation energies were 0.5 eV off for Schottky and Frenkel pairs, nearly all in halides, and a like calculation of neutral oxygen vacancies was 0.8 eV off."}, "notes": ["Charges from +2 to −2 were calculated, in a supercell of 96 atoms whose images lie 10.9 Å apart. There, at one mean-value k-point, away from Γ, VASP relaxed 17 defect structures with PBEsol, and then, with r²SCAN, the best at each charge that the defect held. A relaxation stops, often at its first step in the second functional, once it is predicted to gain under 4 meV more in the first or 8 meV in the second, and that gain is counted. One that runs out of steps may have up to 50 meV left. The size correction (after Kumagai and Oba) uses a static permittivity of 5.5 to 9.4 by axis.", "An electron that might trap itself beside it wasn't sought. Only the nearest neighbours are listed, so longer bonds may be left out. HSE06 often makes so wide a gap too narrow, by a few tenths of an eV or, in the widest, by over 2 eV, so levels may lie further from one edge or both than is given, and one just inside the true gap may be missed. The edges' error also passes into the formation energies of charged states, and of those with a shallow or localised carrier.", "The remaining notes are on the crystal's structure and ground state.", "The gap in r²SCAN is typically 20 to 30% too narrow, by our tests."], "caution": "Some of these results are doubtful; see the notes after them.", "structure": {"cell": {"a": 5.441, "b": 8.197, "c": 6.504}, "sites": [["Mg", "4a", 0, 0, 0], ["Se", "4c", 0, 0.3517, 0.25], ["O", "8f", 0, 0.2444, 0.0406], ["O", "8g", 0.2472, 0.4717, 0.25]], "relaxed_in": "r²SCAN", "starting_structure": "a calculated one from the Materials Project"}, "values": {"host_band_gap_eV": 5.34, "stable_charges": [0], "transition_levels": [], "formation_energy_with_fermi_level_at_valence_band_top_eV": {"0": 0.29}, "formation_energy_with_fermi_level_in_mid_gap_eV": 0.29, "growth_for_these_energies": {"chemical_potentials_from_elements_at_0_K_eV": {"Zn": -2.82, "Mg": -5.81}, "in_equilibrium_with": ["solid MgSeO₃ (structure by analogy)", "solid ZnSeO₃ from the Materials Project"]}}, "ground_state": {"method": "r²SCAN", "program": "our DFT code", "energy_above_hull_meV_per_atom": 0, "magnetic_order": "none"}, "notes_on_the_results": {"notes": ["Aligned by the mean electrostatic potential, HSE06's valence-band top lies 0.88 eV below r²SCAN's, and its conduction-band bottom 0.48 eV above r²SCAN's, whose gap is 3.99 eV with the supercell's settings. Unless it is said below, a deep level stays put while those edges move, so its depth changes by that edge's shift.", "At a charge of 0, it has 6 O at 2.01 to 2.16 Å, where Mg had 6 O at 2.02 to 2.14 Å. At a charge of +1 the defect has the localised hole. 66% of its orbital is on one O, with 20% in all on two more O nearby. The first O's bond to Se, of 1.64 Å, lengthens by 0.10 Å, and its bond to Zn, of 2.01 Å, lengthens by 0.26 Å.", "By these energies the crystal can't form from O₂ at 1000 K and 1 bar (−1.10 eV for O), so the growth that needs the least of that gas is taken, whether or not it is the best.", "The following capture's numbers are only for information, and aren't settled, since the energy of one of its two charges isn't. At a charge of +1 the defect can capture an electron from the conduction-band bottom, which frees 4.61 eV. The atoms then move, by 2.6 amu^½ Å in mass-weighted distance, and give 1.24 eV to phonons, so the emission peaks at 3.37 eV. Of that relaxation, 0.37 eV is the correction for the cell's size, mostly for the ions' polarisation beyond it. The motion and its forces are only those within the cell. By the forces that set off that motion, the phonons' mean energy is 70 meV, and so the Huang–Rhys factor is 18. That makes the band 0.69 eV wide at half its height in the cold, and 0.74 eV at 300 K. The two states' parabolas cross 2.3 eV up, which is the classical barrier to capture without light. Any error in HSE06's gap passes into these energies.", "A hole traps itself beside it by 0.73 eV, and in the perfect crystal by 0.73 eV, so the defect hardly binds it, and the energy and levels at a charge of +1 aren't counted.", "These numbers aren't settled, and are only for information. With the Fermi level at the valence-band top, the formation energy came out at 1.61 eV at a charge of +2 and −0.43 eV at +1. A localised carrier's energy is from an orbital of the distorted cell without it, and moves with its band edge from r²SCAN to HSE06. Counted from the valence-band top, the runs put the level (+1/0) at 0.73 eV."]}, "run_times": {"this_property": ["Our DFT code, r²SCAN single point (12 atoms, 60 k-points): 7 s on 4 vCPUs (AMD EPYC).", "Our DFT code, HSE06 single point with band energies (12 atoms, 45 k-points, bands at 2 k-points): 25 s on 16 vCPUs (AMD EPYC).", "Our DFT code, r²SCAN single point with band energies (12 atoms, 180 k-points, bands at 4 k-points): 11 s on 4 vCPUs (AMD EPYC).", "Our DFT code, r²SCAN DFPT Γ-point phonons, permittivity and Born charges with their ground state (12 atoms, 60 k-points, further k-points of its own for the field's response): 22 s on 16 vCPUs (AMD EPYC).", "pydefect, finite-size charge corrections, 19 runs: 2 to 6 s each on 4 vCPUs (AMD EPYC), summing to 63 s.", "Its runs, timed or not, include those on the perfect crystal, and any on an element, but not those behind its hull of competing phases."]}}